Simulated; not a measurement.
{"formula": "CrMnGaN", "space_group": "P-3m1", "property": "magnetocrystalline anisotropy and orbital moments", "method": {"name": "r²SCAN with spin–orbit coupling, in the projected form, by second variation, summed by tetrahedra, without the spins' canting", "program": "dft", "known_error": "On 20 ferromagnetic metals in our tests, given their measured structures and orders, it had the measured easy direction for 16 and the anisotropy constant within a factor of two for 10, but another order can reverse its sign. r²SCAN has no unique form for spins that can tilt. On 60 random magnets with small cells, in the DFT code but with smearing, older PAW data and coarser k-meshes, the spin–orbit part in its multicollinear form, which we trust less, differed from the projected form's by a median of 21%, and had the other sign for 6."}, "notes": ["The anisotropy is for 0 K, and includes the dipolar energy. We haven't tested the orbital moments against measurements.", "The remaining notes are on the crystal's structure and ground state.", "r²SCAN can give a metal moments that are too large, or that the real one lacks, and can choose the wrong order."], "caution": "The crystal's structure or ground state is in some doubt; see the notes after the results.", "values": {"anisotropy_constant_MJ_per_m3": 0.37, "anisotropy_energy_meV_per_magnetic_atom": 0.055, "easy_axis": "[0.30 0.61 1]", "hard_axis": "[0.50 1 −0.02]", "direction_is_clear_of_the_k_point_error": true, "orbital_moments_μB": {"spins along [0.30 0.61 1]": {"Cr": -0.018, "Mn": 0.003}, "spins along a": {"Cr": -0.017, "Mn": 0.003}}}, "structure": {"cell": {"a": 2.898, "c": 12.883}, "sites": [["Cr", "2d", "1/3", "2/3", 0.0897], ["Mn", "2d", "1/3", "2/3", 0.4109], ["Ga", "2d", "1/3", "2/3", 0.7494], ["N", "1a", 0, 0, 0], ["N", "1b", 0, 0, 0.5]], "relaxed_in": "r²SCAN", "starting_structure": "a calculated one from the Open Quantum Materials Database"}, "ground_state": {"method": "r²SCAN", "program": "dft", "energy_above_hull_meV_per_atom": 121, "magnetic_order": "antiferromagnetic"}, "notes_on_the_results": {"notes": ["In the calculated order, spins are opposed in 2/3 of the Mn–Mn pairs at 2.84 Å and in 1/3 of the Cr–Cr pairs at 2.85 Å. The real crystal's pattern can be another.", "Spin–orbit coupling is added to the collinear state by second variation. In r²SCAN the spin moments within atomic spheres are Cr ±2.22, Mn ±2.92, Ga ±0.05 μB. The magnetic atoms are taken to be those of Cr and Mn.", "The easiest direction is [0.30 0.61 1]. Spins along a cost 0.055 meV per magnetic atom more, and along [0.50 1 −0.02], the hardest, 0.070. The barrier between the first two is K = 0.375 MJ/m³, to within about 0.003 from the k-points and how they are summed. The order has less symmetry than the crystal, and this is for the domain whose spins are reversed by the shortest step along [110] and kept by that along a.", "In meV per magnetic atom, the energy along a less that along [0.30 0.61 1] is made of +0.064 from spin–orbit coupling in second variation with smearing, +0.001 from removing the smearing and −0.010 from the dipolar fields between the atoms (without a sample's shape). Half the change in each element's spin–orbit energy is Cr +0.030, Mn +0.010, Ga +0.023, N −0.001. That splits what two elements cause together equally between them, and would add up to the first part if second order were exact.", "Orbital moments are means over a site's atoms, projected on orthogonalised (Löwdin) atomic orbitals, in second variation, and positive where parallel to the atom's spin.", "The dipolar part is summed over the spin density of the run without spin–orbit coupling. It leaves out each atom's field on itself, taking an atom to be all the points that lie nearest to it. With touching spheres as the atoms, it would be −0.008 meV per magnetic atom, in place of −0.010.", "In its projected form, r²SCAN sees the spin density only along the direction that is being tested, so a tilt of the spins away from that direction has no exchange field. Symmetry lets the spins cant when they lie along some of these directions. The projected form leaves out the energy of that canting, which can exceed the whole anisotropy, and reverse its sign.", "The finest k-mesh has 2,592 points. The directions' energies are summed on it by tetrahedra, which have no smearing but converge more slowly with the k-mesh. The density, the spin and orbital moments and the elements' shares have a Gaussian smearing of 0.1 eV. The PAW data and the cutoff, of 561 eV, are the defaults of the DFT code.", "The remaining notes are on the crystal's structure and ground state.", "In its magnetic order, a distortion strains the crystal by up to 2.6% and shifts atoms by up to 0.04 Å, which is averaged out in the structure that is given."]}, "run_times": {"this_property": ["r²SCAN single point (16 atoms, 324 k-points, spin-polarised): 35 s on 8 vCPUs (Intel Xeon).", "NumPy and SciPy, dipolar sum over the spin density: 4 s on 8 vCPUs (Intel Xeon).", "r²SCAN single point with force-theorem magnetic anisotropy, continued from the converged state, 2 runs (16 atoms, 324 k-points, spin-polarised): 1.9 min and 8.4 min (2,592-point k-mesh for the non-self-consistent bands) on 8 vCPUs (Intel Xeon).", "Together these used 88 vCPU-minutes."]}}